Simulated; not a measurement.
{"formula": "Y2Co3NiAs4", "space_group": "P-4m2", "property": "magnetocrystalline anisotropy and orbital moments", "method": {"name": "r²SCAN with spin–orbit coupling, in the projected form, by second variation, summed by tetrahedra", "program": "dft", "known_error": "On 20 ferromagnetic metals in our tests, given their measured structures and orders, it had the measured easy direction for 16 and the anisotropy constant within a factor of two for 10, but another order can reverse its sign. r²SCAN has no unique form for spins that can tilt. On 60 random magnets with small cells, in the DFT code but with smearing, older PAW data and coarser k-meshes, the spin–orbit part in its multicollinear form, which we trust less, differed from the projected form's by a median of 21%, and had the other sign for 6. In the projected form, second variation came within 10% of self-consistent runs for 56 of the 58 of those that had both."}, "notes": ["These values belong to the calculated collinear order, which may well not be the real one, and another order would have others.", "The anisotropy is for 0 K, and includes the dipolar energy. We haven't tested the orbital moments against measurements.", "The remaining notes are on the crystal's structure and ground state.", "r²SCAN puts the magnetic metals Cr, Fe and Co too low in energy beside many of their compounds, so one that has been made can seem unstable, most of all where that element is among its competing phases.", "r²SCAN can give a metal moments that are too large, or that the real one lacks, and can choose the wrong order."], "caution": "Some of these results are doubtful; see the notes after them.", "structure": {"cell": {"a": 4.084, "c": 9.35}, "sites": [["Y", "2g", 0, 0.5, 0.2527], ["Co", "1a", 0, 0, 0], ["Co", "2g", 0, 0.5, 0.6134], ["Ni", "1b", 0.5, 0.5, 0], ["As", "1c", 0.5, 0.5, 0.5], ["As", "1d", 0, 0, 0.5], ["As", "2g", 0, 0.5, 0.8612]], "relaxed_in": "r²SCAN", "starting_structure": "a calculated one from the Alexandria database"}, "values": {"anisotropy_constant_MJ_per_m3": -0.016, "anisotropy_energy_meV_per_magnetic_atom": -0.016, "easy_plane_at_right_angles_to": "c", "direction_is_clear_of_the_k_point_error": true, "orbital_moments_μB": {"spins along c": {"Y": -0.003, "Co1": 0.068, "Co2": 0.002, "Ni": 0.024}, "spins along a": {"Y": -0.003, "Co1": 0.058, "Co2": 0.005, "Ni": 0.006}}}, "ground_state": {"method": "r²SCAN", "program": "dft", "energy_above_hull_meV_per_atom": 88, "magnetic_order": "antiferromagnetic", "kind_of_order_is_decided_in_this_method": false}, "notes_on_the_results": {"notes": ["In the calculated order, spins are parallel out to 9.13 Å, and opposed in all of the Co1–Co1 pairs at 9.35 Å and in all at 10.20 Å. An element's sites are numbered as they come in the structure. The real crystal's pattern can be another.", "Spin–orbit coupling is added to the collinear state by second variation. In r²SCAN the spin moments within atomic spheres are Co1 ±1.34, Co2 ±0.05, Ni ±0.29 μB.", "The spins lie in the plane at right angles to c. Along c they cost 0.0159 meV per magnetic atom more, so K = −0.0164 MJ/m³, to within about 0.0018 from the k-points and how they are summed.", "In meV per magnetic atom, the energy along a less that along c is made of −0.0038 from spin–orbit coupling in second variation with smearing, +0.0035 from removing the smearing and −0.0156 from the dipolar fields between the atoms (without a sample's shape). Half the change in each element's spin–orbit energy is Y −0.0072, Co −0.0318, Ni −0.0033, As +0.0381. That splits what two elements cause together equally between them, and would add up to the first part if second order were exact. The shares leave out what removing the smearing adds, so they are at best a rough guide to which element causes the anisotropy.", "Orbital moments are means over a site's atoms, projected on orthogonalised (Löwdin) atomic orbitals, in second variation, and positive where parallel to the atom's spin.", "The elements' parts nearly cancel, so second variation may be far off a self-consistent result.", "The dipolar part is summed over the spin density of the run without spin–orbit coupling. It leaves out each atom's field on itself, taking an atom to be all the points that lie nearest to it. With touching spheres as the atoms, it would be −0.0164 meV per magnetic atom, in place of −0.0156.", "In its projected form, r²SCAN sees the spin density only along the direction that is being tested, so a tilt of the spins away from that direction has no exchange field.", "The finest k-mesh has 1,296 points. The directions' energies are summed on it by tetrahedra, which have no smearing but converge more slowly with the k-mesh. The density, the spin and orbital moments and the elements' shares have a Gaussian smearing of 0.1 eV. The PAW data and the cutoff, of 561 eV, are the defaults of the DFT code.", "The remaining notes are on the crystal's structure and ground state.", "The magnetic order is undecided, since the lowest states are too close to rank with confidence."]}, "run_times": {"this_property": ["r²SCAN single point (20 atoms, 162 k-points, spin-polarised): 37 s on 8 vCPUs (Intel Xeon).", "NumPy and SciPy, dipolar sum over the spin density: 6 s on 8 vCPUs (Intel Xeon).", "r²SCAN single point with force-theorem magnetic anisotropy, continued from the converged state, 2 runs (20 atoms, 162 k-points, spin-polarised): 3.2 min and 10 min (1,296-point k-mesh for the non-self-consistent bands) on 8 vCPUs (Intel Xeon).", "Together these used 1.9 vCPU-hours."]}}